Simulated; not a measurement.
{"material": "Si₀.₁₂₅Ge₀.₈₇₅/Si₀.₂₅Ge₀.₇₁₈₇₅Sn₀.₀₃₁₂₅ on Ge(001)", "family": "junctions of silicon, germanium and tin", "design": {"substrate": "Ge", "face": "001", "first": "Si0.125Ge0.875", "second": "Si0.25Ge0.71875Sn0.03125"}, "junction": "Si₀.₁₂₅Ge₀.₈₇₅/Si₀.₂₅Ge₀.₇₁₈₇₅Sn₀.₀₃₁₂₅ on Ge(001)", "substrate": "Ge", "face": "001", "method": "VASP. Each layer is strained to the substrate's lattice and relaxed in r²SCAN+rVV10. Its band edges are HSE06's, plus the shift that spin–orbit coupling gives the valence edge in r²SCAN. A superlattice of the two, relaxed in r²SCAN, lines them up. An alloy's conduction edge is the centre of its lowest unfolded valley. Its valence edge comes from the centre of its cell's three top levels, split again by the standard three-band formula, with its parents' calculated splitting under this strain and the cell's own strength of spin–orbit coupling.", "check_against_measurements": {"summary": "Against 19 measured junctions on (001), the barrier for holes missed by 0.10 eV on average, which passed narrowly. Most were measured by only one laboratory each, 17 have pure silicon as one side, and only three differ in tin, by up to 10%. The four barriers for electrons all join silicon to alloys with at most 35% germanium, so those in germanium-rich or tin alloys are unchecked, as are junctions of germanium with its tin alloys, the (110) face and the gaps.", "properties": {"barrier for holes": {"bar": "met", "least_change_taken_as_resolved": "0.2 eV"}, "barrier for electrons": {"bar": "missed, with only four measured junctions against the six needed, though those were 0.05 eV off on average", "least_change_taken_as_resolved": "0.2 eV"}}}, "limits": "The atoms are at rest and the interfaces abrupt. Each layer is taken as coherent and uniform, whether or not it could be grown so. This method's gaps are mostly too small, by up to about 0.3 eV in cubic III–V compounds, 0.5 in cubic II–VI ones and 0.9 in ZnO, so it can close a narrow gap that is really open. Against the centre of the top levels in cells of 256 atoms, in r²SCAN without spin–orbit coupling, an alloy's valence edge was mostly within 0.04 eV, but up to 0.12 too low in alloys of very unlike anions, whose highest, partly localised level lay up to 0.18 above it. The small cell also mixes the valleys, so the conduction edge can lie 0.3 eV above the cell's lowest level, and is then uncertain by about 0.1.", "definition": "A barrier is the step in energy that a carrier meets in passing from the first layer into the second, as the mean of the superlattice's two interfaces. For electrons it is the second layer's conduction edge less the first's, and for holes the first layer's valence edge less the second's.", "barriers_eV": {"HSE06": {"electrons": -0.046, "holes": 0.042}, "HSE06 with spin–orbit coupling": {"electrons": -0.046, "holes": 0.044}}, "alignment_as_calculated": "of type II, with electrons in the second layer and holes in the first, whose edges lie 0.77 eV apart, though its smaller barrier is near enough to zero for the method's error to change the type", "first_layer": {"material": "Si0.125Ge0.875", "cell": "one special quasirandom structure of 32 atoms", "unstrained_a_by_Vegards_law_A": 5.623, "mean_strain_in_plane_percent": 0.48, "strain_along_growth_axis_percent": -0.44, "mean_tensile_stress_in_plane_GPa": 0.8, "mean_bond_lengths_A": {"Ge–Ge": 2.449, "Si–Ge": 2.41, "Si–Si": 2.374}, "band_gap_eV": {"HSE06": 0.88, "HSE06 with spin–orbit coupling": 0.811}, "HSE06_valleys_above_conduction_edge_eV": {"L": [0.02, 0.0, 0.01, 0.01], "Δ": [0.16, 0.15, 0.05], "X": [0.3, 0.26, 0.2], "Γ": [0.28]}, "splitting_of_top_two_valence_bands_from_its_parents_under_this_strain_eV": 0.045, "small_cells_own_highest_level_above_the_valence_edge_eV": 0.003, "structure_before_relaxing": {"cell_A": [[7.99, 0.0, 0.0], [0.0, 7.99, 0.0], [0.0, 0.0, 11.195]], "symbols": ["Si", "Si", "Ge", "Ge", "Ge", "Ge", "Ge", "Ge", "Ge", "Ge", "Ge", "Ge", "Ge", "Ge", "Ge", "Ge", "Ge", "Ge", "Ge", "Si", "Ge", "Ge", "Ge", "Si", "Ge", "Ge", "Ge", "Ge", "Ge", "Ge", "Ge", "Ge"], "positions_A": [[0.0, 0.0, 0.7], [1.998, 0.0, 2.099], [1.998, 1.998, 3.499], [0.0, 1.998, 4.898], [0.0, 0.0, 6.297], [1.998, 0.0, 7.697], [1.998, 1.998, 9.096], [0.0, 1.998, 10.496], [0.0, 3.995, 0.7], [1.998, 3.995, 2.099], [1.998, 5.993, 3.499], [0.0, 5.993, 4.898], [0.0, 3.995, 6.297], [1.998, 3.995, 7.697], [1.998, 5.993, 9.096], [0.0, 5.993, 10.496], [3.995, 0.0, 0.7], [5.993, 0.0, 2.099], [5.993, 1.998, 3.499], [3.995, 1.998, 4.898], [3.995, 0.0, 6.297], [5.993, 0.0, 7.697], [5.993, 1.998, 9.096], [3.995, 1.998, 10.496], [3.995, 3.995, 0.7], [5.993, 3.995, 2.099], [5.993, 5.993, 3.499], [3.995, 5.993, 4.898], [3.995, 3.995, 6.297], [5.993, 3.995, 7.697], [5.993, 5.993, 9.096], [3.995, 5.993, 10.496]]}, "structure_after_relaxing": {"cell_A": [[7.99, 0.0, 0.0], [0.0, 7.99, 0.0], [0.0, 0.0, 11.196]], "symbols": ["Si", "Si", "Ge", "Ge", "Ge", "Ge", "Ge", "Ge", "Ge", "Ge", "Ge", "Ge", "Ge", "Ge", "Ge", "Ge", "Ge", "Ge", "Ge", "Si", "Ge", "Ge", "Ge", "Si", "Ge", "Ge", "Ge", "Ge", "Ge", "Ge", "Ge", "Ge"], "positions_A": [[0.027, 0.006, 0.728], [1.979, 0.009, 2.077], [2.021, 1.966, 3.492], [0.004, 1.994, 4.892], [-0.0, 0.005, 6.305], [2.007, 0.009, 7.698], [2.022, 1.993, 9.127], [0.005, 1.966, 10.526], [0.0, 3.99, 0.707], [2.006, 3.987, 2.099], [1.997, 6.024, 3.462], [0.004, 5.997, 4.892], [0.004, 3.99, 6.299], [2.002, 3.986, 7.704], [1.999, 5.996, 9.097], [0.006, 6.024, 10.526], [3.968, 0.027, 0.7], [6.013, 0.009, 2.076], [5.969, 1.992, 3.516], [3.99, 1.989, 4.885], [3.995, 0.028, 6.274], [5.983, 0.009, 7.698], [5.97, 1.988, 9.133], [3.992, 1.992, 10.504], [3.994, 3.968, 0.676], [5.984, 3.986, 2.1], [5.992, 5.998, 3.486], [3.99, 6.002, 4.884], [3.99, 3.968, 6.268], [5.987, 3.986, 7.704], [5.993, 6.001, 9.103], [3.992, 5.998, 10.503]]}}, "second_layer": {"material": "Si0.25Ge0.71875Sn0.03125", "cell": "one special quasirandom structure of 32 atoms", "unstrained_a_by_Vegards_law_A": 5.623, "mean_strain_in_plane_percent": 0.48, "strain_along_growth_axis_percent": -0.45, "mean_tensile_stress_in_plane_GPa": 0.8, "mean_bond_lengths_A": {"Ge–Ge": 2.449, "Ge–Sn": 2.565, "Si–Ge": 2.417, "Si–Si": 2.375, "Si–Sn": 2.538}, "band_gap_eV": {"HSE06": 0.876, "HSE06 with spin–orbit coupling": 0.809}, "HSE06_valleys_above_conduction_edge_eV": {"Δ": [0.12, 0.12, 0.0], "L": [0.1, 0.09, 0.09, 0.12], "X": [0.23, 0.23, 0.1], "Γ": [0.55]}, "splitting_of_top_two_valence_bands_from_its_parents_under_this_strain_eV": 0.045, "small_cells_own_highest_level_above_the_valence_edge_eV": -0.005, "structure_before_relaxing": {"cell_A": [[7.99, 0.0, 0.0], [0.0, 7.99, 0.0], [0.0, 0.0, 11.195]], "symbols": ["Ge", "Ge", "Ge", "Ge", "Ge", "Si", "Ge", "Si", "Ge", "Ge", "Ge", "Ge", "Ge", "Ge", "Si", "Ge", "Sn", "Ge", "Ge", "Ge", "Si", "Ge", "Ge", "Ge", "Ge", "Ge", "Si", "Ge", "Si", "Ge", "Si", "Si"], "positions_A": [[0.0, 0.0, 0.7], [1.998, 0.0, 2.099], [1.998, 1.998, 3.499], [0.0, 1.998, 4.898], [0.0, 0.0, 6.297], [1.998, 0.0, 7.697], [1.998, 1.998, 9.096], [0.0, 1.998, 10.496], [0.0, 3.995, 0.7], [1.998, 3.995, 2.099], [1.998, 5.993, 3.499], [0.0, 5.993, 4.898], [0.0, 3.995, 6.297], [1.998, 3.995, 7.697], [1.998, 5.993, 9.096], [0.0, 5.993, 10.496], [3.995, 0.0, 0.7], [5.993, 0.0, 2.099], [5.993, 1.998, 3.499], [3.995, 1.998, 4.898], [3.995, 0.0, 6.297], [5.993, 0.0, 7.697], [5.993, 1.998, 9.096], [3.995, 1.998, 10.496], [3.995, 3.995, 0.7], [5.993, 3.995, 2.099], [5.993, 5.993, 3.499], [3.995, 5.993, 4.898], [3.995, 3.995, 6.297], [5.993, 3.995, 7.697], [5.993, 5.993, 9.096], [3.995, 5.993, 10.496]]}, "structure_after_relaxing": {"cell_A": [[7.99, 0.0, 0.0], [0.0, 7.99, 0.0], [0.0, 0.0, 11.195]], "symbols": ["Ge", "Ge", "Ge", "Ge", "Ge", "Si", "Ge", "Si", "Ge", "Ge", "Ge", "Ge", "Ge", "Ge", "Si", "Ge", "Sn", "Ge", "Ge", "Ge", "Si", "Ge", "Ge", "Ge", "Ge", "Ge", "Si", "Ge", "Si", "Ge", "Si", "Si"], "positions_A": [[-0.006, 0.017, 0.677], [1.914, 0.0, 2.163], [1.994, 2.017, 3.529], [0.003, 2.009, 4.941], [0.023, -0.02, 6.332], [2.026, -0.032, 7.701], [1.967, 1.984, 9.062], [-0.0, 1.996, 10.484], [-0.001, 3.981, 0.664], [2.0, 4.002, 2.082], [1.984, 5.979, 3.527], [-0.025, 5.977, 4.904], [-0.003, 4.009, 6.312], [2.011, 4.024, 7.679], [2.018, 6.0, 9.058], [0.004, 5.996, 10.434], [4.001, -0.038, 0.676], [6.076, -0.028, 2.188], [5.996, 2.01, 3.536], [3.991, 1.993, 4.963], [3.974, -0.009, 6.331], [5.965, -0.028, 7.709], [6.025, 2.013, 9.084], [3.995, 2.078, 10.425], [3.996, 4.035, 0.66], [5.991, 4.028, 2.107], [6.004, 5.984, 3.532], [4.018, 5.997, 4.927], [3.999, 4.003, 6.307], [5.98, 4.022, 7.685], [5.975, 5.976, 9.079], [3.992, 5.909, 10.366]]}}, "superlattice_before_relaxing": {"cell_A": [[7.99, 0.0, 0.0], [0.0, 7.99, 0.0], [0.0, 0.0, 33.588]], "symbols": ["Si", "Si", "Ge", "Ge", "Ge", "Ge", "Ge", "Ge", "Ge", "Ge", "Ge", "Ge", "Ge", "Ge", "Ge", "Ge", "Ge", "Ge", "Ge", "Si", "Ge", "Ge", "Ge", "Si", "Ge", "Ge", "Ge", "Ge", "Ge", "Ge", "Ge", "Ge", "Si", "Si", "Ge", "Ge", "Ge", "Ge", "Ge", "Ge", "Ge", "Ge", "Ge", "Si", "Ge", "Ge", "Ge", "Ge", "Ge", "Ge", "Ge", "Ge", "Ge", "Si", "Ge", "Si", "Ge", "Ge", "Ge", "Ge", "Ge", "Ge", "Si", "Ge", "Sn", "Ge", "Ge", "Ge", "Si", "Ge", "Ge", "Ge", "Ge", "Ge", "Si", "Ge", "Si", "Ge", "Si", "Si", "Ge", "Ge", "Ge", "Ge", "Ge", "Ge", "Ge", "Ge", "Sn", "Ge", "Ge", "Ge", "Ge", "Ge", "Si", "Ge"], "positions_A": [[0.027, 0.006, 0.728], [1.979, 0.009, 2.077], [2.021, 1.966, 3.492], [0.004, 1.994, 4.892], [7.99, 0.005, 6.305], [2.007, 0.009, 7.698], [2.022, 1.993, 9.127], [0.005, 1.966, 10.526], [0.0, 3.99, 0.707], [2.006, 3.987, 2.099], [1.997, 6.024, 3.462], [0.004, 5.997, 4.892], [0.004, 3.99, 6.299], [2.002, 3.986, 7.704], [1.999, 5.996, 9.097], [0.006, 6.024, 10.526], [3.968, 0.027, 0.7], [6.013, 0.009, 2.076], [5.969, 1.992, 3.516], [3.99, 1.989, 4.885], [3.995, 0.028, 6.274], [5.983, 0.009, 7.698], [5.97, 1.988, 9.133], [3.992, 1.992, 10.504], [3.994, 3.968, 0.676], [5.984, 3.986, 2.1], [5.992, 5.998, 3.486], [3.99, 6.002, 4.884], [3.99, 3.968, 6.268], [5.987, 3.986, 7.704], [5.993, 6.001, 9.103], [3.992, 5.998, 10.503], [0.027, 0.006, 11.924], [1.979, 0.009, 13.274], [2.021, 1.966, 14.688], [0.004, 1.994, 16.088], [0.0, 3.99, 11.903], [2.006, 3.987, 13.296], [1.997, 6.024, 14.659], [0.004, 5.997, 16.089], [3.968, 0.027, 11.897], [6.013, 0.009, 13.273], [5.969, 1.992, 14.712], [3.99, 1.989, 16.081], [3.994, 3.968, 11.873], [5.984, 3.986, 13.296], [5.992, 5.998, 14.682], [3.99, 6.002, 16.081], [7.984, 0.017, 17.471], [1.914, 0.0, 18.958], [1.994, 2.017, 20.323], [0.003, 2.009, 21.736], [0.023, 7.97, 23.127], [2.026, 7.958, 24.495], [1.967, 1.984, 25.857], [7.99, 1.996, 27.278], [7.99, 3.981, 17.458], [2.0, 4.002, 18.877], [1.984, 5.979, 20.321], [7.965, 5.977, 21.699], [7.987, 4.009, 23.107], [2.011, 4.024, 24.474], [2.018, 6.0, 25.852], [0.004, 5.996, 27.228], [4.001, 7.952, 17.471], [6.076, 7.962, 18.983], [5.996, 2.01, 20.331], [3.991, 1.993, 21.758], [3.974, 7.981, 23.126], [5.965, 7.963, 24.504], [6.025, 2.013, 25.878], [3.995, 2.078, 27.219], [3.996, 4.035, 17.454], [5.991, 4.028, 18.902], [6.004, 5.984, 20.327], [4.018, 5.997, 21.721], [3.999, 4.003, 23.102], [5.98, 4.022, 24.479], [5.975, 5.976, 25.874], [3.992, 5.909, 27.161], [7.984, 0.017, 28.666], [1.914, 0.0, 30.153], [1.994, 2.017, 31.519], [0.003, 2.009, 32.931], [7.99, 3.981, 28.653], [2.0, 4.002, 30.072], [1.984, 5.979, 31.517], [7.965, 5.977, 32.894], [4.001, 7.952, 28.666], [6.076, 7.962, 30.178], [5.996, 2.01, 31.526], [3.991, 1.993, 32.953], [3.996, 4.035, 28.65], [5.991, 4.028, 30.097], [6.004, 5.984, 31.522], [4.018, 5.997, 32.917]]}, "superlattice_after_relaxing": {"cell_A": [[7.99, 0.0, 0.0], [0.0, 7.99, 0.0], [0.0, 0.0, 33.588]], "symbols": ["Si", "Si", "Ge", "Ge", "Ge", "Ge", "Ge", "Ge", "Ge", "Ge", "Ge", "Ge", "Ge", "Ge", "Ge", "Ge", "Ge", "Ge", "Ge", "Si", "Ge", "Ge", "Ge", "Si", "Ge", "Ge", "Ge", "Ge", "Ge", "Ge", "Ge", "Ge", "Si", "Si", "Ge", "Ge", "Ge", "Ge", "Ge", "Ge", "Ge", "Ge", "Ge", "Si", "Ge", "Ge", "Ge", "Ge", "Ge", "Ge", "Ge", "Ge", "Ge", "Si", "Ge", "Si", "Ge", "Ge", "Ge", "Ge", "Ge", "Ge", "Si", "Ge", "Sn", "Ge", "Ge", "Ge", "Si", "Ge", "Ge", "Ge", "Ge", "Ge", "Si", "Ge", "Si", "Ge", "Si", "Si", "Ge", "Ge", "Ge", "Ge", "Ge", "Ge", "Ge", "Ge", "Sn", "Ge", "Ge", "Ge", "Ge", "Ge", "Si", "Ge"], "positions_A": [[0.022, 0.007, 0.724], [1.978, 0.0, 2.07], [2.028, 1.964, 3.479], [0.008, 1.994, 4.881], [7.991, 0.011, 6.302], [2.011, 0.011, 7.688], [2.027, 1.99, 9.117], [0.005, 1.956, 10.499], [-0.005, 3.989, 0.751], [2.015, 3.999, 2.108], [1.994, 6.03, 3.471], [0.004, 5.999, 4.901], [0.005, 3.987, 6.297], [2.004, 3.986, 7.699], [2.003, 6.002, 9.084], [0.006, 6.037, 10.5], [3.973, -0.006, 0.703], [6.014, 0.008, 2.08], [5.962, 1.989, 3.52], [3.987, 1.987, 4.884], [3.993, 0.03, 6.267], [5.979, 0.012, 7.686], [5.963, 1.985, 9.123], [3.991, 1.992, 10.5], [4.001, 4.006, 0.682], [5.976, 3.99, 2.122], [5.995, 6.003, 3.497], [3.989, 6.006, 4.884], [3.988, 3.969, 6.262], [5.985, 3.985, 7.698], [5.988, 6.006, 9.091], [3.99, 6.0, 10.498], [0.026, 0.008, 11.914], [1.974, 0.013, 13.272], [1.993, 1.985, 14.674], [-0.006, 1.995, 16.119], [0.001, 3.991, 11.841], [1.974, 3.985, 13.257], [1.975, 6.008, 14.63], [0.003, 5.994, 16.097], [3.966, 0.03, 11.896], [6.016, 0.011, 13.268], [5.993, 2.015, 14.682], [3.996, 2.078, 16.001], [3.992, 3.967, 11.869], [6.014, 3.988, 13.25], [6.012, 5.981, 14.653], [3.988, 5.916, 15.999], [7.981, -0.008, 17.535], [1.926, 0.004, 18.989], [1.99, 2.012, 20.361], [0.003, 2.007, 21.768], [0.023, 7.961, 23.141], [2.027, 7.954, 24.508], [1.97, 1.982, 25.864], [7.991, 1.996, 27.272], [7.988, 4.001, 17.522], [2.013, 3.986, 18.905], [2.004, 5.973, 20.337], [7.967, 5.973, 21.698], [7.987, 4.015, 23.123], [2.013, 4.025, 24.487], [2.023, 6.0, 25.86], [0.005, 5.997, 27.218], [4.002, 8.014, 17.481], [6.062, 7.963, 19.019], [5.998, 2.007, 20.368], [3.99, 1.99, 21.785], [3.973, 7.979, 23.146], [5.963, 7.959, 24.515], [6.023, 2.012, 25.885], [3.996, 2.078, 27.234], [3.996, 3.969, 17.457], [5.975, 4.015, 18.932], [5.985, 5.978, 20.347], [4.018, 5.993, 21.754], [3.998, 3.998, 23.122], [5.977, 4.023, 24.493], [5.97, 5.975, 25.882], [3.993, 5.908, 27.17], [7.985, 0.016, 28.648], [1.899, -0.003, 30.145], [1.976, 2.018, 31.498], [0.005, 1.993, 32.942], [7.991, 3.983, 28.633], [1.983, 4.008, 30.065], [1.958, 5.981, 31.516], [7.965, 5.999, 32.952], [4.002, 7.947, 28.678], [6.093, 7.959, 30.17], [6.017, 2.012, 31.506], [3.992, 1.995, 32.88], [3.997, 4.04, 28.663], [6.011, 4.033, 30.09], [6.035, 5.986, 31.519], [4.022, 6.001, 32.848]]}, "run_times": ["r²SCAN+rVV10 relaxation of a strained layer in VASP, 2 runs (32 atoms): 1,213 to 2,855 s each on 16 vCPUs (AMD EPYC).", "r²SCAN and HSE06 levels of a strained layer in VASP, 2 runs (32 atoms): 2,065 to 2,875 s each on 16 vCPUs (AMD EPYC, Intel Xeon).", "r²SCAN levels of a strained layer, without and with spin–orbit coupling, in VASP, 2 runs (32 atoms): 908 to 1,205 s each on 16 vCPUs (AMD EPYC).", "r²SCAN relaxation of the superlattice in VASP (96 atoms): 1,178 s on 60 vCPUs (Intel Xeon)."]}